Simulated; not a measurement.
{"material": "amorphous SiO₂/largely crystalline HfO₂ with an oxide layer of 75% Sn and 25% Ti", "family": "dipole layers between amorphous silica and largely crystalline hafnia", "design": {"dopant": "Ti", "codopant": "Sn", "share": 75}, "added_cations_1e14_per_cm2": {"Sn": 5.44, "Ti": 1.81}, "method": "Learned potentials made this structure. NEP89 quenched the two films, and PET-MAD relaxed them, and then, with every mass set to 25 u, melted the middle of the stack at 5000 K, held it at 3200 K for 4.5 ps, cooled it to 1400 K in 9 ps and then to 100 K, and relaxed it. r²SCAN at 500 eV (PAW, Γ point, dipole correction) then relaxed it for up to 12 steps, towards 0.12 eV/Å. Atoms tagged 0 stayed where the potentials put them, and those tagged 2 moved as one body. The undoped stacks' and crystalline oxides' values were calculated beforehand in the DFT code, with the same PAW files. A threshold shift is the vacuum step of a blank, which is the same stack with a layer of HfO₂, less this stack's.", "check_against_measurements": "This method missed its check: for six elements, differences between mean shifts were 0.32 V off, where 0.25 was allowed and predicting no change gives 0.44. That supports a large change's direction, and not its size. The other quantities are unchecked. No measured shift was compared for Sn. Measured with Ti alone, in other stacks: about +0.25 V for 1 nm of its oxide (Maeng et al., Applied Physics Letters 96, 082905, 2010).", "limits": "There is no silicon channel, gate metal or fixed charge, and the layer was put at the interface by hand. The potentials have no explicit long-range electrostatics. PET-MAD's energies favour large dipoles more than r²SCAN's do, so it probably exaggerates differences between layers. The slab's free faces can set its gap. The melt's height is fixed by an assumed volume for each oxide, which the added thickness mostly repeats.", "note": "This is one small glass. Its step scatters from glass to glass by 0.6 to 1.2 V, depending on the layer, so only the mean of many is a prediction. A state's shares are as the DFT code divides it among the atoms, and another division would give other shares.", "zero_of_the_shifts": "The blank only adds HfO₂ to HfO₂, which should shift nothing, yet its vacuum step lies 0.26 ± 0.05 V from that of the stack with no layer, for an unknown cause. So the zero of these shifts is unsure by about that much, and those from the blank were mostly more negative than the measured ones. This layer's mean shift is negative from the blank and positive from the stack with no layer, so the calculation doesn't show which way it moves a threshold.", "threshold_shift_of_all_cells_V": {"mean": -0.177, "standard_error": 0.064, "cells": 120, "mean_from_the_stack_with_no_layer": 0.059}, "r2SCAN": {"vacuum_step_hafnia_less_silica_eV": -1.111, "slab_gap_eV": 1.563, "highest_filled_state_shares": {"Si": 0.0, "O": 0.96, "Hf": 0.04, "Sn": 0.0, "Ti": 0.0}, "lowest_empty_state_shares": {"Si": 0.02, "O": 0.55, "Hf": 0.04, "Sn": 0.39, "Ti": 0.0}, "threshold_shift_V": -0.821, "largest_force_left_eV_per_angstrom": 0.958, "dopants": {"Sn": {"effective_coordination_number": 4.61, "oxygen_bond_angstrom": 2.017, "share_of_its_oxygens_on_Si": 0.28, "share_of_its_oxygens_on_Hf": 0.76}, "Ti": {"effective_coordination_number": 4.43, "oxygen_bond_angstrom": 1.857, "share_of_its_oxygens_on_Si": 0.25, "share_of_its_oxygens_on_Hf": 0.62}}, "Si_O_Si_bridges": 43, "oxygens_on_one_Si": 10, "O_O_bonds": 0}, "structure_from_the_learned_potentials": {"cell_angstrom": [10.5, 10.5, 29.0], "elements": "Si O O O O Si Si O O O Si O Si O O Si Si O Si Si O O O O O O O Si O O Si O O O O O O O Si O Si Si O O Si O Si O O O O Si O O O O Si O O O Si O O Si O O Si O O Si Si Si O Hf Hf O O O O O O O O Hf O Hf O O O O O Hf O Hf O Hf O O O O O Hf Hf O O Hf Hf O O O O O Hf Hf O O O O Hf Hf O O O O Hf Hf O O O O Hf Hf O O Hf Hf O Hf Hf O O O Hf O O Sn O O Ti O Sn O Ti O O Sn O O Sn O O O Sn O O Sn O O", "tags": "000001011011011100101010101100101100001101100101011011011110000110100100221222121111112221212121122121112212111222111122122112111222222112212211111111111111111111111111", "positions_angstrom": [[2.89, 8.423, 5.661], [7.888, 6.806, 6.009], [8.286, 2.009, 6.987], [9.665, 8.575, 5.513], [4.387, 8.602, 5.086], [7.501, 9.618, 13.064], [6.776, 9.222, 8.542], [4.175, 3.47, 9.658], [3.896, 5.061, 13.841], [8.072, 8.752, 7.678], [4.999, 0.16, 14.61], [10.357, 5.498, 10.431], [1.938, 3.24, 6.728], [7.152, 10.497, 9.434], [7.957, 5.387, 13.193], [8.858, 5.502, 9.839], [1.843, 8.073, 8.202], [3.144, 2.26, 6.248], [6.7, 7.368, 10.931], [1.388, 6.0, 6.203], [6.206, 2.128, 10.42], [4.971, 0.527, 5.496], [1.008, 6.182, 12.815], [1.742, 9.541, 5.304], [8.044, 4.262, 10.511], [8.966, 5.626, 8.197], [8.117, 6.812, 10.418], [10.05, 2.385, 12.645], [0.643, 9.047, 7.661], [0.4, 2.81, 6.424], [0.482, 1.238, 9.98], [2.182, 4.626, 5.965], [2.084, 8.072, 9.784], [8.155, 5.72, 16.814], [7.006, 9.18, 5.251], [5.868, 2.868, 5.94], [1.496, 6.551, 7.734], [10.315, 5.756, 5.905], [1.326, 9.046, 10.866], [0.097, 8.382, 11.6], [8.16, 8.385, 6.084], [6.413, 0.564, 10.764], [7.356, 0.396, 12.052], [10.125, 0.452, 6.033], [8.85, 5.644, 6.574], [0.744, 10.187, 9.94], [0.329, 9.528, 6.123], [4.338, 8.519, 12.763], [4.987, 1.571, 7.999], [10.014, 1.585, 11.223], [6.155, 8.118, 9.584], [9.874, 1.693, 7.005], [0.222, 1.621, 13.898], [4.947, 10.372, 10.932], [2.157, 7.042, 5.226], [5.694, 6.273, 11.619], [3.952, 9.93, 12.14], [2.211, 4.649, 10.831], [3.635, 7.214, 15.201], [5.635, 9.435, 7.416], [4.702, 1.822, 6.407], [6.578, 3.609, 8.302], [3.113, 8.473, 7.278], [0.848, 5.082, 11.649], [8.912, 9.239, 13.673], [1.97, 3.516, 8.313], [2.562, 3.45, 9.808], [10.328, 1.296, 8.49], [8.047, 4.34, 6.11], [5.474, 2.711, 9.094], [7.188, 3.207, 6.832], [5.518, 9.542, 5.802], [3.564, 2.104, 22.087], [0.063, 0.634, 23.48], [2.116, 8.885, 16.06], [7.059, 2.104, 22.091], [5.308, 4.591, 23.857], [5.314, 7.032, 23.908], [5.483, 8.291, 20.195], [5.315, 9.841, 23.853], [2.53, 3.412, 15.135], [10.485, 4.84, 18.352], [8.81, 8.833, 20.32], [3.608, 7.852, 19.5], [4.17, 0.586, 13.284], [0.939, 5.399, 19.92], [0.06, 4.632, 21.9], [0.058, 7.355, 22.094], [0.068, 9.883, 21.896], [3.628, 2.16, 17.982], [1.816, 9.838, 23.851], [4.993, 3.484, 14.764], [3.561, 4.632, 21.901], [5.206, 8.041, 16.476], [0.061, 2.106, 22.094], [6.99, 2.761, 19.672], [1.942, 8.632, 20.266], [3.561, 7.353, 22.097], [8.809, 4.591, 23.855], [8.385, 8.377, 17.808], [7.066, 7.351, 22.088], [9.944, 6.665, 17.407], [6.344, 4.884, 17.44], [0.0, 7.135, 19.301], [1.815, 1.78, 23.903], [3.564, 0.634, 23.478], [3.275, 1.581, 19.81], [8.807, 7.036, 23.914], [9.598, 0.372, 18.654], [7.094, 4.656, 19.182], [8.977, 2.801, 20.188], [3.567, 9.878, 21.896], [7.062, 5.885, 23.484], [8.81, 3.221, 22.382], [5.105, 2.736, 20.331], [0.134, 2.456, 17.102], [6.988, 8.383, 12.154], [1.898, 0.323, 16.153], [7.06, 0.636, 23.482], [8.811, 8.471, 22.379], [1.28, 6.419, 16.398], [1.809, 4.588, 23.856], [8.815, 9.844, 23.847], [2.714, 6.094, 19.502], [0.067, 2.189, 19.051], [1.811, 8.469, 22.379], [6.443, 9.981, 14.274], [1.378, 0.725, 19.636], [0.449, 8.782, 17.386], [5.309, 1.784, 23.91], [5.31, 3.224, 22.382], [5.314, 8.469, 22.38], [1.805, 7.03, 23.909], [7.062, 9.881, 21.899], [0.057, 5.884, 23.485], [7.095, 9.242, 19.339], [6.102, 9.648, 17.33], [1.812, 3.222, 22.38], [3.558, 5.883, 23.487], [6.38, 2.722, 17.702], [8.809, 1.784, 23.909], [7.062, 4.629, 21.9], [0.141, 9.319, 19.525], [4.437, 4.635, 16.461], [1.615, 3.293, 20.143], [5.263, 0.993, 17.694], [1.219, 8.687, 14.398], [1.873, 2.05, 10.28], [7.781, 5.933, 14.918], [4.159, 9.64, 15.51], [2.762, 5.394, 15.637], [5.806, 3.396, 12.959], [7.39, 3.92, 12.238], [5.576, 6.723, 17.849], [6.268, 7.086, 14.842], [10.335, 7.76, 13.441], [6.692, 4.346, 15.346], [0.344, 3.758, 12.413], [9.185, 10.016, 16.703], [5.187, 1.518, 15.503], [9.401, 6.876, 15.018], [8.502, 2.721, 12.978], [1.212, 2.005, 15.559], [3.439, 8.266, 17.591], [2.417, 9.832, 11.757], [4.793, 6.76, 13.38], [4.206, 10.47, 19.196], [6.852, 0.696, 19.21]]}, "structure_after_r2SCAN": {"cell_angstrom": [10.5, 10.5, 29.0], "elements": "Si O O O O Si Si O O O Si O Si O O Si Si O Si Si O O O O O O O Si O O Si O O O O O O O Si O Si Si O O Si O Si O O O O Si O O O O Si O O O Si O O Si O O Si O O Si Si Si O Hf Hf O O O O O O O O Hf O Hf O O O O O Hf O Hf O Hf O O O O O Hf Hf O O Hf Hf O O O O O Hf Hf O O O O Hf Hf O O O O Hf Hf O O O O Hf Hf O O Hf Hf O Hf Hf O O O Hf O O Sn O O Ti O Sn O Ti O O Sn O O Sn O O O Sn O O Sn O O", "tags": "000001011011011100101010101100101100001101100101011011011110000110100100221222121111112221212121122121112212111222111122122112111222222112212211111111111111111111111111", "positions_angstrom": [[2.89, 8.423, 5.661], [7.888, 6.806, 6.009], [8.286, 2.009, 6.987], [9.665, 8.575, 5.513], [4.387, 8.602, 5.086], [7.601, 9.674, 13.25], [6.776, 9.222, 8.542], [4.222, 3.417, 9.665], [3.941, 5.043, 13.617], [8.072, 8.752, 7.678], [4.951, 0.159, 14.508], [10.475, 5.392, 10.33], [1.938, 3.24, 6.728], [7.205, 10.5, 9.43], [8.253, 5.395, 13.05], [8.96, 5.495, 9.804], [1.843, 8.073, 8.202], [3.144, 2.26, 6.248], [7.001, 7.442, 11.021], [1.388, 6.0, 6.203], [6.3, 2.129, 10.415], [4.971, 0.527, 5.496], [1.143, 6.126, 12.679], [1.742, 9.541, 5.304], [8.102, 4.279, 10.446], [8.966, 5.626, 8.197], [8.363, 6.852, 10.424], [10.05, 2.37, 12.534], [0.643, 9.047, 7.661], [0.4, 2.81, 6.424], [0.5, 1.227, 9.94], [2.182, 4.626, 5.965], [2.008, 8.015, 9.803], [8.31, 5.596, 16.596], [7.006, 9.18, 5.251], [5.868, 2.868, 5.94], [1.496, 6.551, 7.734], [10.315, 5.756, 5.905], [1.29, 9.018, 10.871], [-0.035, 8.471, 11.597], [8.16, 8.385, 6.084], [6.472, 0.566, 10.757], [7.308, 0.346, 12.137], [10.125, 0.452, 6.033], [8.85, 5.644, 6.574], [0.759, 10.179, 9.958], [0.329, 9.528, 6.123], [4.603, 8.518, 12.563], [4.987, 1.571, 7.999], [9.966, 1.616, 11.107], [6.314, 8.171, 9.728], [9.874, 1.693, 7.005], [0.268, 1.523, 13.692], [4.968, 10.419, 10.809], [2.157, 7.042, 5.226], [6.004, 6.314, 11.66], [4.007, 9.893, 12.0], [2.321, 4.572, 10.819], [3.784, 7.184, 15.02], [5.635, 9.435, 7.416], [4.702, 1.822, 6.407], [6.578, 3.609, 8.302], [3.113, 8.473, 7.278], [0.944, 4.994, 11.556], [8.984, 9.587, 14.195], [1.97, 3.516, 8.313], [2.62, 3.383, 9.775], [10.328, 1.296, 8.49], [8.047, 4.34, 6.11], [5.521, 2.678, 9.094], [7.188, 3.207, 6.832], [5.518, 9.542, 5.802], [3.673, 2.016, 21.775], [0.172, 0.545, 23.168], [2.21, 8.666, 15.85], [7.168, 2.015, 21.779], [5.417, 4.503, 23.545], [5.423, 6.944, 23.596], [5.612, 8.262, 19.897], [5.424, 9.752, 23.541], [2.705, 3.251, 14.855], [10.656, 4.702, 18.133], [8.908, 8.869, 19.943], [3.721, 7.802, 19.282], [4.189, 0.559, 13.15], [1.055, 5.375, 19.718], [0.169, 4.543, 21.588], [0.167, 7.267, 21.782], [0.178, 9.794, 21.584], [3.568, 2.053, 17.653], [1.925, 9.749, 23.539], [5.066, 3.438, 14.526], [3.67, 4.544, 21.589], [5.334, 8.084, 16.258], [0.17, 2.018, 21.782], [7.09, 2.806, 19.435], [2.0, 8.573, 19.942], [3.67, 7.264, 21.785], [8.918, 4.503, 23.543], [8.412, 8.439, 17.246], [7.175, 7.262, 21.776], [10.089, 6.482, 17.192], [6.435, 4.888, 17.215], [0.02, 7.026, 19.054], [1.924, 1.691, 23.591], [3.673, 0.545, 23.166], [3.331, 1.54, 19.551], [8.916, 6.947, 23.602], [9.755, 0.318, 18.017], [7.193, 4.698, 18.942], [9.11, 2.734, 19.834], [3.676, 9.789, 21.584], [7.171, 5.797, 23.172], [8.919, 3.133, 22.07], [5.174, 2.687, 19.986], [0.255, 2.577, 16.718], [7.532, 8.332, 12.322], [1.224, 0.04, 15.806], [7.169, 0.547, 23.17], [8.92, 8.383, 22.067], [1.449, 6.376, 16.138], [1.918, 4.499, 23.544], [8.924, 9.756, 23.535], [2.817, 6.055, 19.232], [0.188, 2.279, 18.678], [1.92, 8.38, 22.067], [6.345, 9.819, 14.311], [1.378, 0.704, 19.322], [0.541, 8.525, 17.122], [5.418, 1.696, 23.598], [5.42, 3.135, 22.07], [5.423, 8.381, 22.068], [1.914, 6.942, 23.597], [7.171, 9.793, 21.587], [0.166, 5.795, 23.173], [7.157, 9.305, 19.058], [6.136, 9.713, 17.113], [1.921, 3.133, 22.068], [3.668, 5.795, 23.175], [6.454, 2.758, 17.459], [8.918, 1.696, 23.597], [7.172, 4.54, 21.588], [0.252, 9.369, 19.314], [4.52, 4.581, 16.247], [1.714, 3.236, 19.828], [5.331, 1.052, 17.529], [1.472, 8.445, 14.11], [1.907, 1.998, 10.259], [7.874, 5.881, 14.742], [4.003, 9.743, 15.417], [2.887, 5.29, 15.411], [5.846, 3.451, 12.735], [7.483, 3.957, 12.15], [5.749, 6.765, 17.576], [6.387, 7.039, 14.667], [10.451, 7.607, 13.316], [6.764, 4.349, 15.097], [0.38, 3.731, 12.371], [9.599, 9.739, 16.294], [5.281, 1.524, 15.31], [9.496, 6.93, 14.905], [8.518, 2.7, 12.925], [1.32, 1.907, 15.291], [3.548, 8.204, 17.373], [2.452, 9.697, 11.757], [4.888, 6.741, 13.257], [4.327, 10.473, 18.995], [6.994, 0.75, 18.959]]}, "run_times": ["melt and quench of 2 cells with the learned potential PET-MAD, 64 runs (168 atoms): 2,033 to 5,583 s each on 4 vCPUs (AMD EPYC, Intel Xeon).", "r²SCAN relaxation, 127 runs (168 atoms): 109 to 1,089 s each on 16 vCPUs (AMD EPYC, Intel Xeon).", "HSE06 single point, 3 runs (168 atoms): 490 to 1,494 s each on 16 vCPUs (AMD EPYC, Intel Xeon)."]}